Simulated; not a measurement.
{"formula": "LiNbO3", "space_group": "R3c", "property": "the elastic constants, and the bulk, shear and Young's moduli", "method": {"name": "small strains, starting from the crystal as relaxed in revPBE", "program": "our DFT code", "run_in": "revPBE", "as_run": ["Our DFT code strained the relaxed crystal, in revPBE."], "in_general": "The cell is strained slightly along each independent direction, its atoms are relaxed, and the elastic constants are read from the stresses, in the ground state's own method and magnetic order. The moduli are Hill's means for a dense polycrystal at 0 K. They say how a perfect crystal gives at first, and nothing of when it yields or breaks. Our DFT code, VASP or ABINIT gives the forces and stresses, and our own scripts fit the constants to them. Outside our DFT code they also relax the atoms, and they correct VASP's stress for its cutoff."}, "notes": ["Our DFT code strained the relaxed crystal, in revPBE."], "values": {"bulk_modulus_in_GPa": 91, "shear_modulus_in_GPa": 45, "Young's_modulus_in_GPa": 117}, "structure": {"cell": {"a": 5.241, "c": 14.139}, "sites": [["Li", "6a", 0, 0, 0], ["Nb", "6a", 0, 0, 0.2195], ["O", "18b", 0.0503, 0.3405, 0.2812]], "relaxed_in": "revPBE", "starting_structure": "a measured one from the Crystallography Open Database"}, "notes_on_the_results": {"notes": ["Elastic constants in GPa (atoms relaxed under strains of about 1%, x along a and y in the plane of a and b): C₁₁ = 164, C₁₂ = 50.9, C₁₃ = 47.9, C₃₃ = 195, C₄₄ = 34.6, C₁₄ = 16.9.", "A polycrystal, by Hill's mean: bulk modulus 90.6 GPa, shear modulus 45.4 GPa, Young's modulus 117 GPa, Poisson's ratio 0.29."]}, "run_times": {"this_calculation": ["Our DFT code, revPBE relaxation in a fixed cell for the elastic constants, 5 runs (10 atoms, 196 k-points): from 8 s (3 steps) to 55 s (10 steps) on 4 vCPUs (AMD EPYC), summing to 3.1 min."]}}